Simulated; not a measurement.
{"formula": "CaTa2O(P4O13)(P2O7)", "space_group": "C2/m", "property": "point defect", "of": {"defect": "interstitial Ta"}, "method": {"name": "DD-RSH-CAM supercell at one k-point, with the atoms held where r²SCAN left them after a search in PBEsol, and corrected for its size", "program": "VASP 6.6.1, with our DFT code for the band gap and the permittivities, and pydefect 0.10.1 for the correction"}, "notes": ["Charges from +5 to +1 were calculated, in a supercell of 120 atoms whose images lie 10.6 Å apart. There, at one mean-value k-point, away from Γ, VASP relaxed 15 defect structures with PBEsol, and then, with r²SCAN, the best at each charge that the defect held. A relaxation stops, often at its first step in the second functional, once it is predicted to gain under 4 meV more in the first or 8 meV in the second, and that gain is counted. One that runs out of steps may have up to 50 meV left. The size correction (after Kumagai and Oba) uses a static permittivity of 6.7 to 7.9 by axis.", "VASP then ran DD-RSH-CAM on five of the defect's structures and on the perfect cell, with the atoms held. Those are the states that were stable in r²SCAN or might become so, with any other spin that lay lowest in PBEsol but that neither of the two could hold, and the hybrid hasn't tested any other charge. The valence-band top is the perfect cell's highest level, moved by r²SCAN's step from its k-point to the true top, and the gap of 7.4 eV is DD-RSH-CAM's by our DFT code. These values leave out spin–orbit coupling, which narrows the ground state's gap by 0.04 eV. DD-RSH-CAM's share of exact exchange falls from 100% at short range to 37% at long range, which is the inverse of the crystal's electronic permittivity, and is half way between at 0.4 Å. Where a band edge is made of d levels whose shell isn't full, DD-RSH-CAM's gap can be far too wide: by 1 to 3 eV in the monoxides from MnO to NiO (Liu et al., 2020, J. Phys.: Condens. Matter 32, 015502). In our tests it is 0.7 eV too wide in TiO₂, whose shell is empty, and in LiCoO₂, whose cobalt has no moment, it is 6.5 eV where HSE06 gives 4.2.", "Each charge's spin was chosen at a k-point that splits degenerate levels, and in PBEsol unless another came close there, so a higher one may be the true one. Only its likeliest places were calculated, so a lower one may have been missed. Only the nearest neighbours are listed, so longer bonds may be left out.", "The remaining notes are on the crystal's structure and ground state.", "In a wide-gap oxide of Ti, V, Nb, Ta, Mo or W, the gap in r²SCAN is typically 0 to 15% below the measured edge of absorption, by our tests."], "caution": "Some of these results are doubtful; see the notes after them.", "values": {"host_band_gap_eV": 7.43, "stable_charges": [5, 4, 3, 2, 1, 0], "further_charges_may_be_stable": true, "transition_levels": [{"charges": "+5/+4", "above_valence_band_eV": 2.12, "below_conduction_band_eV": 5.31}, {"charges": "+4/+3", "above_valence_band_eV": 4.03, "below_conduction_band_eV": 3.4}, {"charges": "+3/+2", "above_valence_band_eV": 4.81, "below_conduction_band_eV": 2.61}, {"charges": "+2/+1", "above_valence_band_eV": 6.2, "below_conduction_band_eV": 1.23}, {"charges": "+1/0", "above_valence_band_eV": null, "below_conduction_band_eV": null}]}, "structure": {"cell": {"a": 13.312, "b": 10.642, "c": 12.413, "beta": 96.08}, "sites": [["Ca", "4i", 0.2248, 0, 0.6334], ["Ta", "4g", 0, 0.2444, 0], ["Ta", "4i", 0.2867, 0, 0.3209], ["P", "4i", 0.1403, 0, 0.9088], ["P", "4i", 0.3434, 0, 0.043], ["P", "8j", 0.0597, 0.2644, 0.6027], ["P", "8j", 0.1108, 0.2399, 0.267], ["O", "4h", 0, 0.3321, 0.5], ["O", "4i", 0.1265, 0, 0.7896], ["O", "4i", 0.2595, 0, 0.9428], ["O", "4i", 0.2779, 0, 0.4601], ["O", "4i", 0.2974, 0, 0.1463], ["O", "8j", 0.0245, 0.1956, 0.3385], ["O", "8j", 0.0573, 0.2386, 0.1497], ["O", "8j", 0.0943, 0.3815, 0.9722], ["O", "8j", 0.0988, 0.1161, 0.9647], ["O", "8j", 0.1014, 0.3701, 0.6764], ["O", "8j", 0.1306, 0.1702, 0.5689], ["O", "8j", 0.1518, 0.364, 0.2991], ["O", "8j", 0.185, 0.1312, 0.2774]], "relaxed_in": "r²SCAN", "starting_structure": "a guess, made by putting other elements into another crystal's structure, and relaxing or resizing it with learned potentials"}, "ground_state": {"method": "r²SCAN", "program": "our DFT code", "energy_above_hull_meV_per_atom": 0, "magnetic_order": "none"}, "notes_on_the_results": {"notes": ["As the Fermi level rises through the gap, the defect's charge goes from +5 to +4, then +3, then +2, then +1, then 0. (+5/+4) lies 2.12 eV above the valence-band top and 5.31 eV below the conduction-band bottom. (+4/+3) lies 4.03 eV above the valence-band top and 3.40 eV below the conduction-band bottom. (+3/+2) lies 4.81 eV above the valence-band top and 2.61 eV below the conduction-band bottom. (+2/+1) lies 6.20 eV above the valence-band top and 1.23 eV below the conduction-band bottom. (+1/0) isn't settled: at a charge of 0, its electron might trap itself in so polar a crystal, and no distortion that would trap it was calculated. It isn't known whether the defect can turn negative.", "Counting from the valence-band top, the study from r²SCAN's energies, in HSE06's gap of 4.8 eV, has (+5/+4) at 1.20 eV; (+4/+3) at 2.19 eV; (+3/+2) at 3.28 eV; (+2/+1) at 4.35 eV; (+1/0) not settled. That puts (+5/+4) 3.62 eV, (+4/+3) 2.63 eV, (+3/+2) 1.53 eV and (+2/+1) 0.47 eV below HSE06's conduction-band bottom.", "At a charge of +3, it has 5 O at 1.90 to 2.17 Å. At a charge of +2, with one unpaired electron and 85% of the atoms' spin on one Ta, it has 5 O at 1.96 to 2.30 Å. At a charge of +4, with one unpaired electron and 94% of the atoms' spin on one Ta, it has 5 O at 1.90 to 2.27 Å, and 6 O atoms have moved 0.6 to 0.7 Å off their sites. At a charge of +1, it has 4 O at 1.93 to 2.26 Å. At a charge of +5, it has 5 O at 1.82 to 2.21 Å, and 6 O atoms have moved 0.6 to 0.7 Å off their sites.", "At a charge of +5, DD-RSH-CAM leaves a force of 1.8 eV/Å, net of any in the perfect cell, on an atom, so that state might gain up to some tenths of an eV by relaxing.", "At a charge of +5 at least one starting structure didn't settle, or rearranged the whole cell, and is left out. Where Ta has a partly filled d or f shell, its levels are less sure, since its structures and spins come from semilocal functionals, and a hybrid too can misplace such a shell. At a charge of +5 the correction for the cell's size is 5.7 eV. It takes the charge as a point, and hasn't been tested here at so high a charge, so what rests on that state is less sure than usual.", "In the study in r²SCAN, the last hole at a charge of +5 is bound hardly more deeply, if at all, than one that traps itself in the perfect crystal, which gains 1.19 eV with its self-interaction avoided. So it may belong or pass to the host, and that charge may not be stable."], "on_the_method": {"known_error": "This sort of defect wasn't checked systematically, but donors' levels deeper than 0.1 eV were 0.4 eV from measured ones on average, and anion vacancies' 0.2 eV."}}, "run_times": {"this_property": ["Our DFT code, r²SCAN DFPT permittivity and Born charges with their ground state (60 atoms, 16 k-points, further k-points of its own for the field's response): 32 s on 16 vCPUs (AMD EPYC).", "Our DFT code, RPA@r²SCAN dielectric matrix at one q-point with its ground state (60 atoms, 1 k-point, 3,647 empty bands, 100 eV screening cutoff): 2.0 min on 16 vCPUs (AMD EPYC).", "Our DFT code, DD-RSH-CAM single point (60 atoms, 9 k-points): 2.4 min on 32 vCPUs (Intel Xeon).", "Our DFT code, DD-RSH-CAM's screened stand-in single point with band energies (60 atoms, 9 k-points, bands at 1 k-point): 4.5 min on 32 vCPUs (Intel Xeon).", "Our DFT code, r²SCAN single point (60 atoms, 16 k-points): 8 s on 16 vCPUs (AMD EPYC).", "Our DFT code, HSE06 single point with band energies (60 atoms, 9 k-points, bands at 1 k-point): 4.2 min on 32 vCPUs (Intel Xeon).", "Our DFT code, r²SCAN single point with band energies (60 atoms, 30 k-points, bands at 4 k-points): 17 s on 16 vCPUs (AMD EPYC).", "Our DFT code, r²SCAN DFPT Γ-point phonons, permittivity and Born charges with their ground state (60 atoms, 16 k-points, further k-points of its own for the field's response): 7.6 min on 16 vCPUs (Intel Xeon).", "pydefect, finite-size charge corrections, 25 runs: 2 to 3 s each on 4 vCPUs, summing to 60 s.", "Its runs, timed or not, include those on the perfect crystal, and the semilocal search for the defect's structures."]}}